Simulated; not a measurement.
{"formula": "K2Ce2HfS6", "space_group": "C2/m", "property": "magnetic ordering temperature, exchange couplings and magnons", "method": {"name": "r²SCAN linear response, with a classical Monte Carlo", "program": "The DFT code and UppASD 6.0.2", "known_error": "Our tests had too few crystals with such spins to give its error."}, "notes": ["These values belong to the calculated collinear order, which may well not be the real one, and another order would have others.", "The spins are turned slightly, with all the electrons free to relax, and the energy is mapped on E = −Σ J e·e over pairs of unit vectors, so a positive J favours parallel spins.", "The response is on a k-mesh of 100 points, with 122 empty bands and a smearing of 0.05 eV.", "The Curie–Weiss temperature is much rougher than an ordering temperature, and can have the wrong sign where couplings compete.", "With the same couplings, quantum spins S would have mean-field and Curie–Weiss temperatures (S + 1)/S times as large as these classical ones.", "The remaining notes are on the crystal's structure and ground state.", "r²SCAN leaves the 4f electron of trivalent Ce at the Fermi level, which can make an insulator a metal. A partly filled 4f shell has several states in r²SCAN, and a calculation can end in one that is up to 0.1 eV per atom above the lowest.", "Beside the open 4f shell of trivalent Ce, Eu or Yb, the gap in r²SCAN+rVV10 usually opens at the 4f levels, and was 4 to 8 times too narrow in our tests on five oxides.", "r²SCAN+rVV10 can choose the wrong magnetic order, or give one to a crystal that really has none."], "caution": "Some of these results are doubtful; see the notes after them.", "structure": {"cell": {"a": 7.059, "b": 12.006, "c": 7.714, "beta": 108.03}, "sites": [["K", "4g", 0, 0.1719, 0], ["Ce", "4h", 0, 0.3344, 0.5], ["Hf", "2c", 0, 0, 0.5], ["S", "4i", 0.2315, 0, 0.301], ["S", "8j", 0.2201, 0.1533, 0.6993]], "relaxed_in": "r²SCAN+rVV10", "starting_structure": "a calculated one from the Alexandria database"}, "values": {"curie_temperature_K": null}, "ground_state": {"method": "r²SCAN+rVV10", "program": "dft", "energy_above_hull_meV_per_atom": 38, "magnetic_order": "ferromagnetic", "kind_of_order_is_decided_in_this_method": false}, "notes_on_the_results": {"notes": ["Because of the f moments of Ce, none of the figures below is given as a value.", "In this calculation it is an insulator. Its spins are Ce 1.00 μB, with what they induce around them. Spin–orbit coupling is left out, and the functional describes the f moments of Ce badly, so what follows may be far from the truth.", "The chief couplings in meV, each with the first atom's number of such neighbours: Ce–Ce +0.07 (1 at 3.98 Å), +0.04 (2 at 4.07 Å), +0.09 (4 at 6.96 Å), +0.08 (2 at 7.06 Å), −0.05 (1 at 8.03 Å), −0.04 (2 at 8.10 Å).", "All of one atom's couplings add up to: Ce +0.54 meV. The model fades them out between 7 and 14 Å, and each sum is of the faded ones, though the chief couplings are given whole.", "In the model this order is stable against every small turn, so no spiral, canting or other order lies lower.", "In a classical Monte Carlo (UppASD) it orders at 1.2 K, against 2.1 K in mean field. In one direction its order has next to no stiffness, since its layers or chains are hardly coupled or since couplings cancel, and a lone layer or chain of such spins never quite orders. So the Monte Carlo's figure is only an estimate: the temperature at which the order spreads across the finite sample that was simulated, or across one of its layers. Whether and where the real crystal orders would depend on its anisotropy and on quantum fluctuations, which are left out. The Curie–Weiss temperature is +2.1 K for these classical spins.", "Magnons, by UppASD's linear spin-wave theory without anisotropy: their band is 1.8 meV wide, and the stiffness D of ħω = Dq² is 2.9 meV Å², the geometric mean of three principal values that run from 0.29 to 9.3. That is an exchange stiffness A of 0.01 pJ/m.", "In our tests this response put near neighbours' couplings up to about 4 meV too far in favour of the order that it started from. With couplings as weak as these, that can decide whether the order is stable, and raise its temperature and its magnons' energies and speeds.", "The remaining notes are on the crystal's structure and ground state.", "The magnetic order is undecided, since the lowest states are too close to rank with confidence.", "The magnetic order is in doubt, since the runs that ranked the orders may have filled the orbitals differently.", "An earlier run with moments ended about 32 meV per atom below the ground state that is given, in a state of the electrons that the final runs didn't find again. So the crystal's energy is probably too high by about that, and the differences between its magnetic orders are in doubt."]}, "run_times": {"this_property": ["r²SCAN single point (11 atoms, 48 k-points, spin-polarised, light settings): 4.0 min on 4 vCPUs (Intel Xeon).", "r²SCAN single point with exchange couplings (11 atoms, 100 k-points, spin-polarised): 7.5 min on 16 vCPUs (Intel Xeon).", "UppASD, classical Heisenberg Monte Carlo temperature scan with the model's ground state and spin waves (2 spins and 68 couplings per cell, supercells of some thousands of spins): 37 s on 16 vCPUs (AMD EPYC).", "Together these used 2.4 vCPU-hours."]}}